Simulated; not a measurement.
{"formula": "MnPdCl6", "space_group": "P-31m", "property": "band gap", "method": {"name": "HSE06, without phonons or spin–orbit coupling", "program": "dft", "known_error": "In our tests on 44 magnetic insulators of 3d metals, HSE06 missed the measured gap, mostly an edge of absorption, by 0.7 eV on average, and was usually too wide."}, "notes": ["Whether the gap is direct is judged in the zone of the magnetic cell, which is twice as large as the crystal's primitive cell and folds its bands.", "The remaining notes are on the crystal's structure and ground state.", "r²SCAN+U+rVV10 can choose the wrong magnetic order, or give one to a crystal that really has none."], "caution": "The crystal's structure or ground state is in some doubt; see the notes after the results.", "structure": {"cell": {"a": 6.071, "c": 6.159}, "sites": [["Mn", "1a", 0, 0, 0], ["Pd", "1b", 0, 0, 0.5], ["Cl", "6k", 0.3089, 0, 0.2732]], "relaxed_in": "r²SCAN+U+rVV10 (U = 1.7 eV on Mn)", "starting_structure": "a calculated one from the Alexandria database"}, "values": {"band_gap_eV": 1.83, "gap_type": "indirect, but nearly direct", "least_direct_gap_eV": 1.85, "sizes_of_the_largest_moments_within_atomic_spheres_μB": {"Mn": 4.46}}, "ground_state": {"method": "r²SCAN+U+rVV10", "program": "dft", "energy_above_hull_meV_per_atom": 53, "band_gap_eV": 0.95, "magnetic_order": "antiferromagnetic", "kind_of_order_is_decided_in_this_method": false}, "notes_on_the_results": {"notes": ["The remaining notes are on the crystal's structure and ground state.", "The crystal's relaxation moved far from the starting structure.", "The crystal's relaxation began in space group C2/m with 8 atoms in the primitive cell, and ended within 0.03 Å of the higher symmetry of space group P-31m.", "The crystal lies 53 meV per atom above another structure of this formula, one from our own calculations in space group P-31c.", "The magnetic order is undecided, since the lowest states are too close to rank with confidence.", "The gap depends on the order: in r²SCAN+U+rVV10 and on the same k-points, another state, with a net moment of 5.0 μB per formula unit, has a gap that is 0.26 eV narrower."]}, "run_times": {"this_property": ["HSE06 single point with band energies (16 atoms, 24 k-points, bands at 5 k-points, spin-polarised): 95 s on 16 vCPUs (Intel Xeon)."]}}